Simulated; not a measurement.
{"formula": "SrGa2As2O7", "space_group": "R32", "property": "infrared spectrum", "method": {"name": "r²SCAN, from the harmonic vibrations at Γ and the Born charges", "program": "dft", "known_error": "In our tests of r²SCAN on 200 measured infrared and Raman lines of 41 crystals, half of the frequencies were within 1.6% and nine in ten within 7%, soft ones worst, but no intensity was compared with a measurement."}, "notes": ["By symmetry, the optical modes are 5A1, seen in Raman spectra alone; 6A2, seen in infrared spectra alone; and 11E, seen in both Raman and infrared spectra.", "Only a few kinds of bond are examined in naming a mode's motion, so it may also stretch others.", "The lines are at their harmonic, transverse frequencies. Stability away from Γ wasn't calculated. Intensities are areas, averaged over directions and for a mole of the formula as it's written. A relative one has the largest as 100, and is null where symmetry forbids the line. Brackets give the direction of the field that is absorbed. Only the main shares of the kinetic energy are given.", "The remaining notes are on the crystal's structure and ground state.", "The gap in r²SCAN is typically 20 to 30% too narrow, by our tests."], "values": {"infrared_active_lines": 17, "strongest_line_cm-1": 627, "its_intensity_km_per_mol": 1830, "total_intensity_km_per_mol": 6649, "highest_polar_longitudinal_frequency_cm-1": 985, "lines": [{"frequency_cm-1": 46, "symmetry": "E (⊥ c)", "relative_intensity": 1, "raman_active": true, "kinetic_energy": "O 44%, As 30%, Ga 26%"}, {"frequency_cm-1": 74, "symmetry": "E (⊥ c)", "relative_intensity": 5, "raman_active": true, "kinetic_energy": "O 74%, As 23%"}, {"frequency_cm-1": 117, "symmetry": "E (⊥ c)", "relative_intensity": 10, "raman_active": true, "kinetic_energy": "Sr 78%"}, {"frequency_cm-1": 141, "symmetry": "A1", "relative_intensity": null, "raman_active": true, "kinetic_energy": "As 69%, O 30%"}, {"frequency_cm-1": 152, "symmetry": "A2 (∥ c)", "relative_intensity": 8, "raman_active": false, "kinetic_energy": "Sr 40%, O 31%, As 22%"}, {"frequency_cm-1": 161, "symmetry": "A2 (∥ c)", "relative_intensity": 0, "raman_active": false, "kinetic_energy": "Ga 49%, Sr 36%"}, {"frequency_cm-1": 190, "symmetry": "E (⊥ c)", "relative_intensity": 4, "raman_active": true, "kinetic_energy": "O 61%, Ga 21%, As 17%"}, {"frequency_cm-1": 211, "symmetry": "E (⊥ c)", "relative_intensity": 6, "raman_active": true, "kinetic_energy": "O 52%, Ga 23%, As 22%"}, {"frequency_cm-1": 257, "symmetry": "A2 (∥ c)", "relative_intensity": 0, "raman_active": false, "kinetic_energy": "O 73%, As 20%"}, {"frequency_cm-1": 269, "symmetry": "A1", "relative_intensity": null, "raman_active": true, "kinetic_energy": "O 88%"}, {"frequency_cm-1": 285, "symmetry": "E (⊥ c)", "relative_intensity": 6, "raman_active": true, "kinetic_energy": "O 47%, Ga 34%, As 19%"}, {"frequency_cm-1": 293, "symmetry": "E (⊥ c)", "relative_intensity": 30, "raman_active": true, "kinetic_energy": "O 53%, Ga 31%, As 16%"}, {"frequency_cm-1": 312, "symmetry": "A1", "relative_intensity": null, "raman_active": true, "kinetic_energy": "Ga 89%"}, {"frequency_cm-1": 536, "symmetry": "E (⊥ c)", "relative_intensity": 13, "raman_active": true, "kinetic_energy": "O 77%"}, {"frequency_cm-1": 551, "symmetry": "E (⊥ c)", "relative_intensity": 60, "raman_active": true, "kinetic_energy": "O 79%"}, {"frequency_cm-1": 559, "symmetry": "A2 (∥ c)", "relative_intensity": 47, "raman_active": false, "kinetic_energy": "O 80%"}, {"frequency_cm-1": 627, "symmetry": "A1", "relative_intensity": null, "raman_active": true, "kinetic_energy": "O 81%", "motion": "stretches Ga–O"}, {"frequency_cm-1": 627, "symmetry": "E (⊥ c)", "relative_intensity": 43, "raman_active": true, "kinetic_energy": "O 90%", "motion": "stretches As–O and Ga–O"}, {"frequency_cm-1": 627, "symmetry": "E (⊥ c)", "relative_intensity": 100, "raman_active": true, "kinetic_energy": "O 91%", "motion": "stretches As–O and Ga–O"}, {"frequency_cm-1": 763, "symmetry": "A2 (∥ c)", "relative_intensity": 3, "raman_active": false, "kinetic_energy": "O 93%", "motion": "stretches As–O"}, {"frequency_cm-1": 772, "symmetry": "A1", "relative_intensity": null, "raman_active": true, "kinetic_energy": "O 92%", "motion": "stretches As–O"}, {"frequency_cm-1": 958, "symmetry": "A2 (∥ c)", "relative_intensity": 27, "raman_active": false, "kinetic_energy": "O 93%", "motion": "stretches Ga–O"}]}, "structure": {"cell": {"a": 5.26, "c": 24.33}, "sites": [["Sr", "3a", 0, 0, 0], ["Ga", "6c", 0, 0, 0.4275], ["As", "6c", 0, 0, 0.231], ["O", "3b", 0, 0, 0.5], ["O", "18f", 0.0209, 0.4006, 0.9353]], "relaxed_in": "r²SCAN", "starting_structure": "a calculated one from the Open Quantum Materials Database"}, "ground_state": {"method": "r²SCAN", "program": "dft", "energy_above_hull_meV_per_atom": 10, "magnetic_order": "none"}, "notes_on_the_results": {"notes": ["The Born charges, as means over directions and each element's atoms, are 2.61 for Sr, 2.80 for Ga, 2.38 for As and −1.85 for O. A line's dipole needn't follow from the mean Born charges, since their principal values run from 1.57 to 2.78 for As and from −2.98 to −0.97 for O."]}, "run_times": {"this_property": ["r²SCAN DFPT Γ-point phonons, permittivity and Born charges with their ground state (12 atoms, 49 k-points, further k-points of its own for the field's response): 16 s on 16 vCPUs (AMD EPYC)."]}}